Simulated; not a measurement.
{"formula": "BaCrF5", "space_group": "C2/c", "property": "magnetic ground state among collinear orders", "method": {"name": "r²SCAN+U (U = 1 eV on Cr)", "program": "dft", "known_error": "On oxides and halides with a U in our tests, it told rightly whether a magnet has a net moment or is an antiferromagnet in 158 of 184, missed measured ordered moments by 0.3 μB on average, and gave an order to 10 of 11 that really have none. Its competing phases and elements may have used any of our builds. Put on one zero, their energies agreed within 0.13 meV per atom in nine of ten, but about one magnetic run in fifty ended in another state."}, "notes": ["The moments are spins alone, and a site's is that within a sphere whose radius is about 0.4 of its atom's shortest bond.", "In our tests on five chlorides and bromides, the gap in r²SCAN with a U was up to 1.5 eV too narrow. We have tested no fluoride, whose gap may be several eV too narrow."], "caution": "Some of these results are doubtful; see the notes after them.", "values": {"magnetic_order": "antiferromagnetic", "kind_of_order_is_decided_in_this_method": true, "net_moment_μB_per_formula_unit": 0.0, "site_moments_μB": {"Cr": [2.38, -2.38]}, "list_of_orders": [{"order": "the ground state's order (spins opposed in all of the Cr–Cr pairs at 3.93 Å, half at 5.98 Å and none at 7.07 Å)", "energy_meV_per_magnetic_atom": -3.0}, {"order": "spins opposed in all of the Cr–Cr pairs at 3.93 Å, half at 5.98 Å and all at 7.07 Å", "energy_meV_per_magnetic_atom": -3.0}, {"order": "spins opposed in half of the Cr–Cr pairs at 3.93 Å, 3/4 at 5.98 Å and none at 7.07 Å", "energy_meV_per_magnetic_atom": -1.4}, {"order": "spins opposed in half of the Cr–Cr pairs at 3.93 Å, 1/4 at 5.98 Å and none at 7.07 Å", "energy_meV_per_magnetic_atom": -1.4}, {"order": "parallel spins", "energy_meV_per_magnetic_atom": 0}]}, "structure": {"cell": {"a": 9.626, "b": 7.073, "c": 7.866, "beta": 113.99}, "sites": [["Ba", "4e", 0, 0.4516, 0.25], ["Cr", "4a", 0, 0, 0], ["F", "4e", 0, 0.0545, 0.25], ["F", "8f", 0.0226, 0.2662, 0.975], ["F", "8f", 0.2116, 0.0323, 0.6085]], "relaxed_in": "r²SCAN+U (U = 1 eV on Cr)", "starting_structure": "a calculated one from the Alexandria database"}, "ground_state": {"method": "r²SCAN+U", "program": "dft", "energy_above_hull_meV_per_atom": 95}, "notes_on_the_results": {"notes": ["By their coarse meshes of k-points, the list's energies can be several meV off.", "The crystal lies 95 meV per atom above another structure of this formula, one from the Materials Project in space group P2_12_12_1.", "Spins are opposed in all of the Cr–Cr pairs at 3.93 Å. The spins form alternating (001) layers, 3.6 Å apart. The pairs that F bridges at over 140° are Cr–F–Cr at 3.93 Å (158°), all opposed.", "This is the lowest state found from nine collinear starts. The list's distances and energies, per Cr, are from rougher runs with fewer k-points, on the structure relaxed from parallel spins. With the full k-points, and relaxed only where that promised a gain, this state lies 3.0 meV per Cr below parallel spins. Relaxing this order promised next to no gain, so its structure is the one to which the parallel start relaxed. In rougher runs, whose k-points may differ, another magnetic order lies only 3.0 meV per Cr above the one that is given, and has a gap in r²SCAN+U that is about 0.4 eV narrower. The list leaves out further states, from 0.0 up."]}}